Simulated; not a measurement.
{"material": "amorphous Al₀.₉Sc₀.₁O₁.₀₉N₀.₂₇ on Si", "family": "amorphous insulators on silicon, germanium and other cubic channels", "design": {"channel": "Si", "host": "Al", "guest": "Sc", "share": 0.1, "nitrogen": 0.2}, "what": "one periodic stack of amorphous Al₀.₉Sc₀.₁O₁.₀₉N₀.₂₇ and Si(001), with two interfaces", "formula": "Al53Sc6N19O76Si88", "method": "A stack is periodic, with two abrupt interfaces on Si(001), and has no native oxide, interlayer, hydrogen or fixed charge. The insulator has just enough extra anions to take the electrons of the faces' cut bonds. The insulator was melted and quenched between the faces by the learned potential PET-MAD, with every mass set to 25 u, under restraints that keep the channel whole, its back bonds free of anions, the anions apart and the film unpolarised. Then r²SCAN relaxed it for up to about eight steps at one k-point, with the channel's inner planes held, and lined up the two sides by the potentials at their atoms. The insulator's edges are medians over 6 cells of the glass alone, which PET-MAD quenched and r²SCAN relaxed. They are from PBE0 with 1/ε∞ of exact exchange, in one snapshot of PET-MAD's zero-point and 300 K vibrations. The channel's edges are HSE06's at r²SCAN's lattice, with the valence edge raised as spin–orbit coupling raises r²SCAN's. The code is our DFT code, but for the channel's lattice and spin–orbit shift and the glass's ε∞, which are VASP's.", "check_against_measurements": {"summary": "This method failed its check, against internal photoemission from one group on 12 channels and photoemission from seven groups on silicon. Between channels, a change in the insulator's conduction edge over the channel's valence edge was 0.68 eV off (root mean square), where 0.5 was allowed and predicting no change gives 0.70. A change of insulator was 0.69 eV off for electrons, against 0.64, and 0.87 for holes, against 0.92. Without silica, both were about twice as far off as predicting no change. Against internal photoemission, the conduction edges of insulators other than silica lay 0.5 eV too low on silicon, on average, and 0.5 eV too high on germanium. Barriers for holes were 0.7 eV too high on average, and Al₂O₃'s and HfO₂'s on silicon 0.9 to 2.3 eV too high. Nine of the alloy channels weren't compared, SiGe among them. The channel's gap, which the barrier for electrons subtracts, is unchecked, as are the density, the permittivity and the bonds.", "properties": {}}, "caveats": ["The potential feels no long-range field, and it sets where the ions near the interface end up, and so the interface's dipole. Melting eight pairs again in r²SCAN moved their mean barriers by up to 0.7 eV, and the standard errors leave that out.", "A stack has a gap if r²SCAN gives it over 0.3 eV at its one k-point. The others are averaged in, and the mean is unsound if they are the majority.", "By our own rule, a cell is partly crystallised if its cations' strongest Bragg peak is over half a perfect crystal's. Glassy ones have 0.15 to 0.4 of it, and some lie between.", "The hybrid's gaps of these glasses can miss those of real films by about 2 eV either way. Silica's is 9.9 eV against a measured 8.9 (Afanas'ev and Stesmans, 2000)."], "why_null": "On silicon, melts by this potential put the conduction edges of Al₂O₃, AlN and ZrO₂ 0.9 to 1.7 eV below those from internal photoemission, so such melts' barriers are left null where the cations are mostly Al or mostly Zr.", "against_photoemission": "This very pair wasn't compared. In the check's Al₂O₃ on Si, the insulator's conduction edge over the channel's valence edge is 1.37 eV below the median of 4 series of measurements (whose values span 0.6 eV), and the barrier for holes is 1.87 eV above the median of 6 series of measurements (whose values span 1.0 eV). Nitrogen moves the valence edge, and this design may miss by another amount.", "this_stack": {"electron_barrier_ev": null, "hole_barrier_ev": null, "r2scan_gap_at_one_k_point_ev": 1.211}, "mean_of_all_stacks": {"electron_barrier_ev": null, "hole_barrier_ev": null, "percent_with_a_gap": 100.0}, "partly_crystallised": false, "strongest_bragg_peak_of_the_cations": 0.208, "mean_atom_of_the_channel_faces": {"bonds_to_insulator_anions": 2.062, "bonds_to_insulator_cations": 0.25, "bonds_along_the_face": 0.0, "share_with_under_four_bonds": 0.0}, "largest_force_left_ev_angstrom": 0.114, "quench_ps": 13.8, "structure_from_learned_potential": {"lattice_angstrom": [[10.88, 0.0, 0.0], [0.0, 10.88, 0.0], [0.0, 0.0, 30.982]], "sites_fractional": [["Si", 0.9958, 0.9742, 0.4381], ["Si", 0.2568, 0.2828, 0.4308], ["Si", 0.9852, 0.4964, 0.4368], ["Si", 0.2757, 0.7773, 0.4475], ["Si", 0.4717, 0.0061, 0.4418], ["Si", 0.8082, 0.2637, 0.4417], ["Si", 0.4784, 0.4697, 0.4425], ["Si", 0.7746, 0.7868, 0.4358], ["Si", 0.1248, 0.3961, 0.3896], ["Si", 0.3652, 0.1292, 0.3933], ["Si", 0.1386, 0.8692, 0.3961], ["Si", 0.3815, 0.6291, 0.4016], ["Si", 0.6304, 0.3613, 0.402], ["Si", 0.8919, 0.1219, 0.394], ["Si", 0.6223, 0.8946, 0.3978], ["Si", 0.8758, 0.6378, 0.3938], ["Si", 0.0067, 0.2546, 0.3498], ["Si", 0.2478, 0.0003, 0.3502], ["Si", 0.006, 0.753, 0.3508], ["Si", 0.2601, 0.5145, 0.3507], ["Si", 0.5032, 0.2501, 0.3528], ["Si", 0.7525, 0.0057, 0.3516], ["Si", 0.5042, 0.7548, 0.3544], ["Si", 0.7467, 0.4993, 0.3542], ["Si", 0.125, 0.125, 0.3073], ["Si", 0.375, 0.375, 0.3073], ["Si", 0.125, 0.625, 0.3073], ["Si", 0.375, 0.875, 0.3073], ["Si", 0.625, 0.125, 0.3073], ["Si", 0.875, 0.375, 0.3073], ["Si", 0.625, 0.625, 0.3073], ["Si", 0.875, 0.875, 0.3073], ["Si", 0.0, 0.0, 0.2634], ["Si", 0.25, 0.25, 0.2634], ["Si", 0.0, 0.5, 0.2634], ["Si", 0.25, 0.75, 0.2634], ["Si", 0.5, 0.0, 0.2634], ["Si", 0.75, 0.25, 0.2634], ["Si", 0.5, 0.5, 0.2634], ["Si", 0.75, 0.75, 0.2634], ["Si", 0.125, 0.375, 0.2195], ["Si", 0.375, 0.125, 0.2195], ["Si", 0.125, 0.875, 0.2195], ["Si", 0.375, 0.625, 0.2195], ["Si", 0.625, 0.375, 0.2195], ["Si", 0.875, 0.125, 0.2195], ["Si", 0.625, 0.875, 0.2195], ["Si", 0.875, 0.625, 0.2195], ["Si", 0.0, 0.25, 0.1756], ["Si", 0.25, 0.0, 0.1756], ["Si", 0.0, 0.75, 0.1756], ["Si", 0.25, 0.5, 0.1756], ["Si", 0.5, 0.25, 0.1756], ["Si", 0.75, 0.0, 0.1756], ["Si", 0.5, 0.75, 0.1756], ["Si", 0.75, 0.5, 0.1756], ["Si", 0.125, 0.125, 0.1317], ["Si", 0.375, 0.375, 0.1317], ["Si", 0.125, 0.625, 0.1317], ["Si", 0.375, 0.875, 0.1317], ["Si", 0.625, 0.125, 0.1317], ["Si", 0.875, 0.375, 0.1317], ["Si", 0.625, 0.625, 0.1317], ["Si", 0.875, 0.875, 0.1317], ["Si", 0.0011, 0.9995, 0.085], ["Si", 0.2486, 0.2526, 0.0858], ["Si", 0.0043, 0.5006, 0.0869], ["Si", 0.2433, 0.7555, 0.0885], ["Si", 0.503, 0.0007, 0.0864], ["Si", 0.7489, 0.2453, 0.0868], ["Si", 0.5029, 0.5008, 0.0875], ["Si", 0.7477, 0.7518, 0.0863], ["Si", 0.1313, 0.385, 0.0392], ["Si", 0.3818, 0.1316, 0.0429], ["Si", 0.1212, 0.8668, 0.0387], ["Si", 0.3771, 0.6397, 0.0477], ["Si", 0.6188, 0.3653, 0.0438], ["Si", 0.8752, 0.1243, 0.0404], ["Si", 0.6381, 0.8891, 0.0395], ["Si", 0.8693, 0.6171, 0.0445], ["Si", 0.982, 0.2733, 0.9997], ["Si", 0.2723, 0.983, 0.0018], ["Si", 0.9658, 0.7546, 0.9971], ["Si", 0.2822, 0.5081, 0.9987], ["Si", 0.4596, 0.2872, 0.9891], ["Si", 0.7799, 0.9885, 0.9875], ["Si", 0.4905, 0.7746, 0.0034], ["Si", 0.7657, 0.4672, 0.001], ["O", 0.1681, 0.6287, 0.651], ["Al", 0.9115, 0.5051, 0.5343], ["Al", 0.6039, 0.4705, 0.5353], ["Sc", 0.8478, 0.0656, 0.8784], ["O", 0.5302, 0.6802, 0.7502], ["N", 0.3506, 0.2839, 0.5531], ["O", 0.1858, 0.9084, 0.6517], ["N", 0.8721, 0.3607, 0.5754], ["Al", 0.4287, 0.3022, 0.774], ["Al", 0.8529, 0.1653, 0.7089], ["O", 0.9635, 0.2658, 0.7421], ["O", 0.659, 0.4774, 0.8732], ["O", 0.3275, 0.5678, 0.7232], ["O", 0.3838, 0.8851, 0.4608], ["Sc", 0.0829, 0.5678, 0.9069], ["N", 0.7431, 0.0419, 0.938], ["O", 0.8976, 0.5708, 0.6392], ["O", 0.3108, 0.6846, 0.8083], ["N", 0.0221, 0.7666, 0.7142], ["O", 0.7211, 0.7179, 0.9024], ["Al", 0.699, 0.7282, 0.5318], ["O", 0.2943, 0.9775, 0.5432], ["Al", 0.5135, 0.5314, 0.6403], ["N", 0.4786, 0.225, 0.7255], ["O", 0.9785, 0.6859, 0.9474], ["N", 0.4808, 0.0657, 0.8961], ["O", 0.7626, 0.0909, 0.5651], ["N", 0.0153, 0.6292, 0.5673], ["N", 0.163, 0.5007, 0.8526], ["Al", 0.5325, 0.0635, 0.7389], ["Al", 0.3301, 0.9567, 0.6827], ["Al", 0.2854, 0.0566, 0.787], ["Sc", 0.2427, 0.3315, 0.8446], ["O", 0.2358, 0.0085, 0.9482], ["O", 0.6917, 0.0736, 0.7424], ["O", 0.8846, 0.8818, 0.4527], ["Al", 0.1602, 0.7666, 0.6803], ["Al", 0.988, 0.6066, 0.7368], ["Al", 0.0066, 0.2695, 0.6042], ["N", 0.457, 0.4451, 0.8004], ["O", 0.3466, 0.8051, 0.9005], ["Al", 0.1306, 0.6136, 0.5207], ["O", 0.6264, 0.3055, 0.5336], ["O", 0.9439, 0.2323, 0.6626], ["O", 0.2944, 0.0556, 0.7269], ["O", 0.1151, 0.0463, 0.7794], ["O", 0.6173, 0.2164, 0.6465], ["O", 0.2358, 0.4947, 0.542], ["O", 0.3937, 0.8894, 0.9815], ["O", 0.0634, 0.8943, 0.5659], ["N", 0.1942, 0.7554, 0.495], ["O", 0.2487, 0.5833, 0.9509], ["Al", 0.3817, 0.9488, 0.9253], ["Al", 0.8895, 0.8569, 0.689], ["O", 0.7456, 0.3003, 0.7182], ["O", 0.3628, 0.3711, 0.4541], ["Al", 0.0131, 0.1728, 0.7891], ["O", 0.7036, 0.5265, 0.9594], ["Sc", 0.7091, 0.8163, 0.8466], ["O", 0.0689, 0.486, 0.708], ["Sc", 0.2849, 0.1261, 0.5877], ["Al", 0.6261, 0.5938, 0.9178], ["N", 0.9074, 0.9942, 0.7251], ["Al", 0.5994, 0.8401, 0.666], ["O", 0.5, 0.7036, 0.657], ["O", 0.2346, 0.1959, 0.8884], ["N", 0.8134, 0.5638, 0.7334], ["Al", 0.7004, 0.7058, 0.7458], ["Al", 0.0513, 0.5538, 0.6206], ["O", 0.6245, 0.9501, 0.6253], ["Al", 0.5041, 0.4539, 0.857], ["O", 0.7544, 0.8189, 0.7824], ["N", 0.7381, 0.7696, 0.6895], ["O", 0.0254, 0.5702, 0.7906], ["O", 0.083, 0.2568, 0.547], ["O", 0.8754, 0.3946, 0.4317], ["N", 0.8675, 0.8622, 0.9762], ["O", 0.8921, 0.0826, 0.8098], ["O", 0.4073, 0.4309, 0.9862], ["Al", 0.6389, 0.1575, 0.9198], ["O", 0.3038, 0.8035, 0.7057], ["Al", 0.5963, 0.3069, 0.6924], ["Al", 0.1426, 0.6544, 0.8215], ["Al", 0.4059, 0.5829, 0.7758], ["O", 0.3465, 0.4762, 0.6359], ["O", 0.2216, 0.3133, 0.6952], ["Al", 0.8583, 0.7856, 0.9234], ["O", 0.8401, 0.3923, 0.8099], ["O", 0.5834, 0.8586, 0.5419], ["O", 0.7451, 0.2338, 0.8821], ["Al", 0.361, 0.8082, 0.842], ["Al", 0.9493, 0.7837, 0.5814], ["O", 0.1702, 0.2521, 0.4749], ["N", 0.3692, 0.0967, 0.6468], ["Al", 0.7903, 0.4916, 0.6013], ["O", 0.0657, 0.0213, 0.4861], ["Al", 0.007, 0.4416, 0.8296], ["N", 0.0223, 0.5138, 0.4895], ["O", 0.4632, 0.0412, 0.7907], ["O", 0.3428, 0.2222, 0.9631], ["O", 0.5094, 0.6955, 0.9579], ["Al", 0.6984, 0.95, 0.5734], ["O", 0.5608, 0.2645, 0.9502], ["O", 0.0463, 0.2115, 0.9583], ["O", 0.5197, 0.8383, 0.8409], ["O", 0.1156, 0.7291, 0.8735], ["O", 0.421, 0.3308, 0.8756], ["Al", 0.1615, 0.9065, 0.5205], ["Al", 0.4213, 0.6946, 0.7061], ["Al", 0.5336, 0.0948, 0.6277], ["O", 0.5368, 0.4533, 0.6891], ["O", 0.3034, 0.2214, 0.7946], ["Al", 0.376, 0.6611, 0.9259], ["Al", 0.3876, 0.2089, 0.9092], ["Al", 0.7798, 0.2376, 0.5436], ["O", 0.5043, 0.5029, 0.5797], ["O", 0.4715, 0.585, 0.8897], ["Al", 0.1323, 0.1256, 0.9236], ["N", 0.4982, 0.0825, 0.4883], ["O", 0.5027, 0.9377, 0.6994], ["Al", 0.4944, 0.2066, 0.5297], ["Al", 0.0392, 0.9096, 0.7543], ["O", 0.0911, 0.3961, 0.6287], ["O", 0.0731, 0.8096, 0.7976], ["O", 0.8767, 0.3738, 0.9841], ["O", 0.8822, 0.8665, 0.8734], ["O", 0.6784, 0.5423, 0.6364], ["Al", 0.0532, 0.3276, 0.6921], ["Al", 0.5289, 0.0044, 0.8416], ["O", 0.4951, 0.0852, 0.5709], ["N", 0.7455, 0.5623, 0.5465], ["Al", 0.0257, 0.1843, 0.499], ["O", 0.0663, 0.2899, 0.8218], ["O", 0.9423, 0.8719, 0.6334], ["O", 0.0314, 0.0488, 0.8892], ["Al", 0.4579, 0.9644, 0.5293], ["O", 0.8004, 0.82, 0.564], ["Al", 0.0699, 0.9682, 0.6184], ["Al", 0.7774, 0.605, 0.6758], ["Al", 0.354, 0.4408, 0.5799], ["Sc", 0.0791, 0.8989, 0.8533], ["Al", 0.7861, 0.9924, 0.7779], ["Al", 0.2112, 0.3375, 0.5237], ["Al", 0.3327, 0.1935, 0.6955], ["Al", 0.7898, 0.3852, 0.8664], ["O", 0.2744, 0.9421, 0.8315], ["O", 0.7143, 0.7252, 0.4774], ["O", 0.9293, 0.4633, 0.8813], ["N", 0.8623, 0.2203, 0.4914], ["O", 0.6923, 0.0003, 0.8354], ["O", 0.5269, 0.5148, 0.489], ["Al", 0.8212, 0.3996, 0.7543], ["O", 0.1001, 0.1222, 0.6103], ["Al", 0.2367, 0.4864, 0.6811]]}, "structure_after_r2scan": {"lattice_angstrom": [[10.88, 0.0, 0.0], [0.0, 10.88, 0.0], [0.0, 0.0, 30.982]], "sites_fractional": [["Si", 0.9917, 0.9683, 0.4381], ["Si", 0.2527, 0.2783, 0.431], ["Si", 0.9796, 0.4905, 0.4373], ["Si", 0.2725, 0.7716, 0.4483], ["Si", 0.4691, 0.0008, 0.4421], ["Si", 0.8026, 0.259, 0.4424], ["Si", 0.4734, 0.4645, 0.4431], ["Si", 0.7719, 0.7814, 0.4358], ["Si", 0.121, 0.3929, 0.3903], ["Si", 0.3625, 0.1248, 0.394], ["Si", 0.1376, 0.8663, 0.3967], ["Si", 0.3792, 0.6253, 0.4023], ["Si", 0.6257, 0.3583, 0.4023], ["Si", 0.8894, 0.12, 0.3947], ["Si", 0.6203, 0.8911, 0.3985], ["Si", 0.8741, 0.6342, 0.3941], ["Si", 0.0041, 0.2518, 0.35], ["Si", 0.2455, 0.9981, 0.3501], ["Si", 0.0041, 0.7505, 0.3509], ["Si", 0.2574, 0.5116, 0.351], ["Si", 0.5003, 0.2477, 0.3527], ["Si", 0.7508, 0.0029, 0.3516], ["Si", 0.5021, 0.7526, 0.3544], ["Si", 0.7452, 0.4964, 0.3541], ["Si", 0.125, 0.125, 0.3073], ["Si", 0.375, 0.375, 0.3073], ["Si", 0.125, 0.625, 0.3073], ["Si", 0.375, 0.875, 0.3073], ["Si", 0.625, 0.125, 0.3073], ["Si", 0.875, 0.375, 0.3073], ["Si", 0.625, 0.625, 0.3073], ["Si", 0.875, 0.875, 0.3073], ["Si", 0.0, 0.0, 0.2634], ["Si", 0.25, 0.25, 0.2634], ["Si", 0.0, 0.5, 0.2634], ["Si", 0.25, 0.75, 0.2634], ["Si", 0.5, 0.0, 0.2634], ["Si", 0.75, 0.25, 0.2634], ["Si", 0.5, 0.5, 0.2634], ["Si", 0.75, 0.75, 0.2634], ["Si", 0.125, 0.375, 0.2195], ["Si", 0.375, 0.125, 0.2195], ["Si", 0.125, 0.875, 0.2195], ["Si", 0.375, 0.625, 0.2195], ["Si", 0.625, 0.375, 0.2195], ["Si", 0.875, 0.125, 0.2195], ["Si", 0.625, 0.875, 0.2195], ["Si", 0.875, 0.625, 0.2195], ["Si", 0.0, 0.25, 0.1756], ["Si", 0.25, 0.0, 0.1756], ["Si", 0.0, 0.75, 0.1756], ["Si", 0.25, 0.5, 0.1756], ["Si", 0.5, 0.25, 0.1756], ["Si", 0.75, 0.0, 0.1756], ["Si", 0.5, 0.75, 0.1756], ["Si", 0.75, 0.5, 0.1756], ["Si", 0.125, 0.125, 0.1317], ["Si", 0.375, 0.375, 0.1317], ["Si", 0.125, 0.625, 0.1317], ["Si", 0.375, 0.875, 0.1317], ["Si", 0.625, 0.125, 0.1317], ["Si", 0.875, 0.375, 0.1317], ["Si", 0.625, 0.625, 0.1317], ["Si", 0.875, 0.875, 0.1317], ["Si", 0.0004, 0.9982, 0.0854], ["Si", 0.2489, 0.2502, 0.0865], ["Si", 0.0037, 0.4993, 0.0873], ["Si", 0.2435, 0.7542, 0.0891], ["Si", 0.5021, 0.9989, 0.0868], ["Si", 0.748, 0.2453, 0.0869], ["Si", 0.5051, 0.4974, 0.0876], ["Si", 0.7483, 0.7502, 0.0867], ["Si", 0.1285, 0.3798, 0.0402], ["Si", 0.3768, 0.1248, 0.0434], ["Si", 0.1169, 0.8609, 0.0393], ["Si", 0.3744, 0.634, 0.049], ["Si", 0.6138, 0.358, 0.0424], ["Si", 0.8722, 0.12, 0.0409], ["Si", 0.6345, 0.8835, 0.0398], ["Si", 0.8663, 0.6124, 0.0448], ["Si", 0.9796, 0.2683, 0.0007], ["Si", 0.2679, 0.9758, 0.0035], ["Si", 0.962, 0.7487, 0.9982], ["Si", 0.2786, 0.5011, 0.0007], ["Si", 0.4485, 0.2743, 0.9918], ["Si", 0.7757, 0.9819, 0.9892], ["Si", 0.4853, 0.7673, 0.0046], ["Si", 0.762, 0.4623, 0.0024], ["O", 0.1593, 0.6162, 0.6521], ["Al", 0.9048, 0.4949, 0.534], ["Al", 0.5971, 0.4594, 0.5359], ["Sc", 0.8414, 0.0551, 0.8805], ["O", 0.5226, 0.6679, 0.7513], ["N", 0.3446, 0.2731, 0.5543], ["O", 0.1759, 0.8961, 0.652], ["N", 0.8655, 0.3491, 0.5763], ["Al", 0.4194, 0.289, 0.7744], ["Al", 0.855, 0.1528, 0.7082], ["O", 0.9588, 0.2535, 0.7428], ["O", 0.6512, 0.4689, 0.8731], ["O", 0.3213, 0.5553, 0.7241], ["O", 0.3825, 0.8787, 0.4636], ["Sc", 0.0734, 0.5554, 0.9089], ["N", 0.739, 0.0346, 0.9393], ["O", 0.8916, 0.5557, 0.6402], ["O", 0.302, 0.6713, 0.8093], ["N", 0.0115, 0.7548, 0.7155], ["O", 0.7125, 0.7091, 0.9039], ["Al", 0.6908, 0.7166, 0.5315], ["O", 0.285, 0.9667, 0.5436], ["Al", 0.5073, 0.5167, 0.6415], ["N", 0.4707, 0.2087, 0.7267], ["O", 0.9716, 0.6783, 0.9483], ["N", 0.4744, 0.0531, 0.8978], ["O", 0.753, 0.0794, 0.5658], ["N", 0.0078, 0.6187, 0.568], ["N", 0.1536, 0.4874, 0.8544], ["Al", 0.5163, 0.0443, 0.7401], ["Al", 0.3195, 0.9422, 0.6829], ["Al", 0.2747, 0.0442, 0.7883], ["Sc", 0.234, 0.3177, 0.846], ["O", 0.2297, 0.0001, 0.9499], ["O", 0.6721, 0.0488, 0.7458], ["O", 0.8816, 0.8761, 0.4539], ["Al", 0.1487, 0.7546, 0.6807], ["Al", 0.98, 0.5938, 0.7377], ["Al", 0.0011, 0.2588, 0.6039], ["N", 0.45, 0.432, 0.8007], ["O", 0.3369, 0.7938, 0.9015], ["Al", 0.1255, 0.6051, 0.5213], ["O", 0.6194, 0.2948, 0.5353], ["O", 0.9404, 0.2216, 0.6629], ["O", 0.2886, 0.0404, 0.728], ["O", 0.1059, 0.034, 0.7799], ["O", 0.6119, 0.1957, 0.648], ["O", 0.2295, 0.4848, 0.5434], ["O", 0.3893, 0.8826, 0.9829], ["O", 0.0539, 0.8829, 0.566], ["N", 0.1892, 0.7471, 0.4955], ["O", 0.2424, 0.5723, 0.9524], ["Al", 0.3731, 0.938, 0.926], ["Al", 0.8802, 0.8455, 0.6895], ["O", 0.7401, 0.2789, 0.7196], ["O", 0.3567, 0.367, 0.4554], ["Al", 0.0045, 0.1599, 0.7901], ["O", 0.6976, 0.5162, 0.96], ["Sc", 0.7005, 0.804, 0.848], ["O", 0.0639, 0.4737, 0.7094], ["Sc", 0.2783, 0.1139, 0.5877], ["Al", 0.6183, 0.5832, 0.9188], ["N", 0.8991, 0.9848, 0.7247], ["Al", 0.5911, 0.8244, 0.6662], ["O", 0.492, 0.6878, 0.6582], ["O", 0.2309, 0.1814, 0.889], ["N", 0.8057, 0.5489, 0.7343], ["Al", 0.6936, 0.6925, 0.7467], ["Al", 0.0445, 0.5419, 0.6206], ["O", 0.6147, 0.9336, 0.6253], ["Al", 0.4956, 0.4427, 0.8576], ["O", 0.7478, 0.8035, 0.7842], ["N", 0.7304, 0.7555, 0.6905], ["O", 0.0181, 0.5568, 0.7916], ["O", 0.0785, 0.2471, 0.5474], ["O", 0.864, 0.3947, 0.4359], ["N", 0.8635, 0.8558, 0.9777], ["O", 0.8835, 0.0683, 0.8105], ["O", 0.4019, 0.4225, 0.989], ["Al", 0.6283, 0.1438, 0.9205], ["O", 0.2913, 0.7899, 0.7065], ["Al", 0.5905, 0.2872, 0.6933], ["Al", 0.1336, 0.6411, 0.8227], ["Al", 0.3983, 0.57, 0.7764], ["O", 0.3399, 0.4647, 0.637], ["O", 0.216, 0.3007, 0.6958], ["Al", 0.8495, 0.7772, 0.9253], ["O", 0.832, 0.3785, 0.8104], ["O", 0.5735, 0.8462, 0.5414], ["O", 0.7332, 0.2227, 0.8825], ["Al", 0.3512, 0.796, 0.8428], ["Al", 0.9399, 0.7726, 0.5815], ["O", 0.1651, 0.2452, 0.475], ["N", 0.3608, 0.082, 0.6475], ["Al", 0.7837, 0.48, 0.6015], ["O", 0.0604, 0.014, 0.4867], ["Al", 0.9982, 0.4284, 0.8307], ["N", 0.0186, 0.5055, 0.4902], ["O", 0.45, 0.0282, 0.7928], ["O", 0.3252, 0.2216, 0.964], ["O", 0.5026, 0.6876, 0.9589], ["Al", 0.6873, 0.938, 0.5728], ["O", 0.542, 0.2483, 0.9495], ["O", 0.0403, 0.2076, 0.9582], ["O", 0.5104, 0.8261, 0.8422], ["O", 0.1069, 0.7155, 0.8744], ["O", 0.4134, 0.3189, 0.8757], ["Al", 0.1518, 0.8973, 0.5205], ["Al", 0.4123, 0.6857, 0.7072], ["Al", 0.5251, 0.0784, 0.628], ["O", 0.5318, 0.4334, 0.6892], ["O", 0.2923, 0.2105, 0.7947], ["Al", 0.3687, 0.6509, 0.9274], ["Al", 0.3837, 0.2018, 0.9121], ["Al", 0.7728, 0.2261, 0.5441], ["O", 0.4983, 0.4904, 0.5809], ["O", 0.4631, 0.5721, 0.8915], ["Al", 0.1277, 0.1173, 0.925], ["N", 0.4933, 0.0747, 0.4892], ["O", 0.4906, 0.9172, 0.7], ["Al", 0.4885, 0.1945, 0.5309], ["Al", 0.0277, 0.8975, 0.7554], ["O", 0.0847, 0.3846, 0.6296], ["O", 0.062, 0.7977, 0.7989], ["O", 0.8751, 0.3704, 0.9857], ["O", 0.8732, 0.8566, 0.875], ["O", 0.6723, 0.5301, 0.6371], ["Al", 0.0489, 0.3173, 0.6919], ["Al", 0.5197, 0.9923, 0.8429], ["O", 0.4847, 0.0714, 0.5716], ["N", 0.7389, 0.5513, 0.5472], ["Al", 0.0208, 0.1773, 0.4987], ["O", 0.0562, 0.2758, 0.8237], ["O", 0.9341, 0.8588, 0.634], ["O", 0.0254, 0.038, 0.891], ["Al", 0.4468, 0.9504, 0.5269], ["O", 0.7902, 0.8082, 0.5646], ["Al", 0.0608, 0.9561, 0.6183], ["Al", 0.7712, 0.591, 0.6766], ["Al", 0.3476, 0.4302, 0.5809], ["Sc", 0.0698, 0.8857, 0.8551], ["Al", 0.7732, 0.9794, 0.7802], ["Al", 0.2067, 0.3282, 0.524], ["Al", 0.3253, 0.179, 0.6962], ["Al", 0.7803, 0.3737, 0.8668], ["O", 0.2634, 0.9291, 0.8326], ["O", 0.7136, 0.717, 0.4775], ["O", 0.9196, 0.4509, 0.8819], ["N", 0.8567, 0.2126, 0.4921], ["O", 0.6835, 0.9872, 0.8369], ["O", 0.5205, 0.5078, 0.4903], ["Al", 0.8148, 0.3831, 0.7545], ["O", 0.0924, 0.1099, 0.6104], ["Al", 0.2303, 0.4756, 0.6817]]}, "definitions": "The barrier for holes is the channel's valence edge less the insulator's, and that for electrons is the insulator's conduction edge less the channel's. By our own rule, the glass's valence edge passes over one filled level for every 20 anions, which in oxides usually puts it 0.2 to 0.7 eV under the highest, and with nitrogen can put it further. Its conduction edge passes over up to as many empty levels that are spread over fewer than ten atoms.", "run_times": ["r²SCAN and HSE06 on the channel's crystal in our DFT code (8 atoms): 26 s on 16 vCPUs (Intel Xeon).", "melt, quench and vibrations of the glass with PET-MAD, 6 runs (123 atoms): 2,637 to 2,858 s each on 4 vCPUs (AMD EPYC).", "r²SCAN relaxation of the glass in our DFT code, 6 runs (123 atoms): 108 to 182 s each on 16 vCPUs (AMD EPYC).", "levels of the glass in our DFT code, once with HSE06 and twice with dielectric-dependent PBE0, 6 runs (123 atoms): 162 to 481 s each on 16 vCPUs (AMD EPYC, Intel Xeon).", "melt and quench of the insulator on the channel with PET-MAD, 10 runs (242 atoms): 594 to 1,226 s each on 16 vCPUs (AMD EPYC, Intel Xeon).", "r²SCAN relaxation of the stack in our DFT code, 10 runs (242 atoms): 80 to 140 s each on 16 vCPUs (AMD EPYC, Intel Xeon)."]}